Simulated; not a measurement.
{"formula": "Ca4As2S", "space_group": "I-42d", "property": "lattice thermal conductivity", "of": {"temperature_K": 300}, "method": {"name": "the phonons' Boltzmann equation with three-phonon, four-phonon and isotope scattering, and wave-like tunnelling between branches, on forces from r²SCAN", "program": "The DFT code, phono3py 4.13 and FourPhonon 1.3, with our own scripts for the force constants", "known_error": "In our test of r²SCAN near 300 K on 44 crystals that are bonded in three dimensions, it lay typically 13% above single crystals' measured values and 50% above polycrystals', and one in ten was off by a factor of 2."}, "notes": ["The crystal is taken as perfectly ordered, and any mixing of its elements on one kind of site, as in a solid solution, would usually lower the conductivity, and greatly if their masses differ widely.", "The conductivity is a mean over directions, for the perfect lattice as it is at 0 K, whether or not that survives to this temperature.", "The force constants were fitted to the forces in 100 randomly displaced supercells, with Born charges found by perturbation theory with r²SCAN.", "The strongest bonds set the cubic forces' share, which says little of a loosely held atom.", "The carriers' medians are weighted by the heat that each mode carries, and that of the free path needn't be the product of the other two. These medians follow whichever modes still carry the heat, so more scattering can raise them.", "Branches are counted from the lowest at each wavevector.", "The phonons' mesh has 490 wavevectors, and a listed mode's share of the heat is that of all its equivalent wavevectors together. The modes nearest Γ also stand for the longer waves that the mesh misses, so their shares, and those of the lowest frequencies, depend on the mesh. The four-phonon rates are sampled at random, so the lifetime and share of a mode that is scattered mostly that way can be far off.", "Tunnelling between branches is in the conductivity, and is left out of the shares of the heat and of the medians.", "Wavevectors q are in the reciprocal axes of the conventional cell.", "The remaining notes are on the crystal's structure and ground state.", "The gap in r²SCAN is typically 20 to 30% too narrow, by our tests."], "values": {"conductivity_W_per_m_K": 1.9, "conductivity_by_axis_W_per_m_K": {"a": 1.8, "b": 1.8, "c": 2.2}, "isotopically_pure_conductivity_W_per_m_K": 1.9, "conductivity_in_100_nm_grains_W_per_m_K": 1.7, "conductivity_by_axis_within_one_100_nm_grain_W_per_m_K": {"a": 1.6, "b": 1.6, "c": 2.0}, "frequency_below_which_heat_is_carried_in_100_nm_grains_cm-1": {"50%": 72, "90%": 183}, "percent_of_heat_by_the_lowest_three_branches_in_100_nm_grains": 54, "lattice_thermal_diffusivity_mm2_per_s": 1.2, "isochoric_heat_capacity_MJ_per_m3_K": 1.59, "heat_carriers": {"median_free_path_nm": 7.7, "median_speed_km_per_s": 2.4, "median_lifetime_ps": 3.1, "percent_of_heat_capacity_that_carries_half_the_heat": 2.4}, "frequency_below_which_heat_is_carried_cm-1": {"50%": 64, "90%": 180}, "percent_of_heat_by_frequency_cm-1": {"0 to 20": 6, "20 to 40": 19, "40 to 60": 20, "60 to 80": 14, "80 to 100": 7, "100 to 120": 5, "120 to 140": 4, "140 to 160": 4, "160 to 180": 11, "180 to 200": 6, "over 200": 4}, "percent_of_heat_by_branch": {"1": 21, "2": 19, "3": 18, "4": 1, "5": 2, "6": 2, "7 to 42": 35}, "modes_that_carry_the_most_heat": [{"branch": 3, "at": "q = (1/7, 0, 0)", "equivalent_wavevectors": 4, "frequency_cm-1": 30, "speed_km_per_s": 5.4, "lifetime_ps": 13, "percent_of_heat": 3.6}, {"branch": 3, "at": "q = (1/7, 0, 1/5)", "equivalent_wavevectors": 8, "frequency_cm-1": 45, "speed_km_per_s": 4.6, "lifetime_ps": 5.7, "percent_of_heat": 2.6}, {"branch": 2, "at": "q = (1/7, 0, 0)", "equivalent_wavevectors": 4, "frequency_cm-1": 15, "speed_km_per_s": 2.7, "lifetime_ps": 31, "percent_of_heat": 2.2}, {"branch": 1, "at": "q = (1/7, 0, 0)", "equivalent_wavevectors": 4, "frequency_cm-1": 14, "speed_km_per_s": 2.6, "lifetime_ps": 32, "percent_of_heat": 2.1}, {"branch": 1, "at": "q = (1/7, 0, 1/5)", "equivalent_wavevectors": 8, "frequency_cm-1": 25, "speed_km_per_s": 2.6, "lifetime_ps": 13, "percent_of_heat": 2.0}, {"branch": 3, "at": "q = (1/7, 1/7, 1/5)", "equivalent_wavevectors": 8, "frequency_cm-1": 51, "speed_km_per_s": 4.5, "lifetime_ps": 5.3, "percent_of_heat": 1.9}, {"branch": 2, "at": "q = (1/7, 0, 1/5)", "equivalent_wavevectors": 8, "frequency_cm-1": 31, "speed_km_per_s": 3.3, "lifetime_ps": 7.9, "percent_of_heat": 1.9}, {"branch": 3, "at": "q = (1/7, 1/7, 0)", "equivalent_wavevectors": 4, "frequency_cm-1": 39, "speed_km_per_s": 4.9, "lifetime_ps": 9.0, "percent_of_heat": 1.9}], "heat_capacity_weighted_anharmonic_linewidth_percent_of_frequency": 2.1, "cubic_forces_at_classical_thermal_displacements_percent_of_harmonic": 17, "four_phonon_percent_of_heat_carrying_phonons_scattering": 16, "tunnelling_percent_of_conductivity": 18}, "structure": {"cell": {"a": 8.803, "c": 8.877}, "sites": [["Ca", "16e", 0.0694, 0.1849, 0.3102], ["As", "8d", 0.3679, 0.25, 0.125], ["S", "4a", 0, 0, 0]], "relaxed_in": "r²SCAN", "starting_structure": "a calculated one from the Alexandria database"}, "ground_state": {"method": "r²SCAN", "program": "dft", "energy_above_hull_meV_per_atom": 17, "magnetic_order": "none"}, "notes_on_the_results": {"notes": ["The conductivity would be 18% higher without four-phonon scattering, and unchanged in the relaxation-time approximation.", "Our own correction for the longest sound waves, which phono3py's mesh samples poorly, gives 8% of the conductivity.", "The grains' walls are taken to scatter every phonon. The conductivity in grains includes 0.34 W/(m K) of tunnelling, which was calculated again with the walls' scattering added to the modes' widths. The values by axis within one grain include tunnelling.", "Tunnelling isn't calculated again for the mean values without four-phonon scattering and with one isotope of each element, but is held at 0.34 W/(m K).", "By the fitted force constants, the lowest optical mode at Γ is 83 cm⁻¹, with 36% of its kinetic energy on As, 34% on S and 30% on Ca; and the lowest mode of the waves that double the cell, at q = (1/2, 1/2, 0), is 62 cm⁻¹, moving the atoms mostly along c, with 50% of its kinetic energy on Ca, 37% on As and 13% on S. A mode can be low because its atoms are heavy, so these shares needn't show which atom is held most loosely.", "A separate calculation of its harmonic spectrum, by frozen waves, found no imaginary mode at its own wavevectors."]}, "run_times": {"this_property": ["Drawing of randomly displaced supercells: 1 s on 4 vCPUs (AMD EPYC).", "r²SCAN single point, 104 runs: from 8 s (56 atoms, 4 k-points) to 37 s (70 atoms, 12 k-points) on 16 vCPUs, summing to 32 min.", "r²SCAN DFPT permittivity and Born charges with their ground state (14 atoms, 45 k-points, further k-points of its own for the field's response): 19 s on 16 vCPUs (AMD EPYC).", "phono3py and FourPhonon, phonon Boltzmann transport with three-phonon scattering and randomly sampled four-phonon processes, after a fit of force constants to given forces (14 atoms, 490 three-phonon q-points): 3.0 min on 16 vCPUs (AMD EPYC).", "Together these used 9.3 vCPU-hours."]}}